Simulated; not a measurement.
{"material": "amorphous La₅₉Hf₂₉Al₁₂ oxide", "nominal_atomic_percent": {"Al": 4.54, "Hf": 10.96, "La": 22.31, "O": 62.19}, "how_its_cells_were_made": "The learned potential PET-MAD-S 1.6 cooled 6 melts of about 100 atoms (starting temperature 4200 to 4500 K) at 92 to 290 K/ps, with its pressure corrected to DFT's, to 45% of their starting temperature, and then to 300 K in a few ps. VASP, in r²SCAN+rVV10 without spin, then relaxed each glass's atoms and volume at 0 K. Springs kept the hot anions from pairing. So fast a quench leaves more disorder than a real glass has, and the composition may really crystallise or unmix.", "cell": "Number 5 of 6. One cell's values scatter about the glass's.", "atoms_in_the_cell": {"Al": 5, "Hf": 11, "La": 23, "O": 64}, "structure": {"method": "A learned potential's quench, last relaxed in r²SCAN+rVV10 by our DFT code.", "cubic_cell_side_angstrom": 11.477, "positions_angstrom": {"Al": [[5.74, 10.05, 10.62], [5.28, 8.14, 6.84], [8.72, 2.53, 7.56], [9.85, 0.48, 9.23], [4.18, 1.16, 11.35]], "Hf": [[2.69, 9.41, 11.31], [8.37, 5.35, 6.06], [11.31, 9.04, 9.83], [5.18, 6.52, 10.24], [1.94, 0.55, 2.47], [11.27, 3.18, 3.91], [8.13, 8.22, 0.72], [1.17, 6.13, 11.31], [10.1, 5.79, 2.82], [1.06, 0.58, 10.91], [5.48, 5.29, 4.74]], "La": [[2.48, 7.38, 8.08], [2.8, 9.8, 4.96], [3.48, 11.23, 8.23], [10.77, 7.87, 6.27], [2.15, 6.08, 4.92], [4.29, 7.78, 2.21], [9.2, 5.79, 9.62], [3.16, 3.66, 10.2], [7.96, 8.9, 8.66], [7.86, 2.39, 3.92], [6.92, 4.73, 1.05], [5.51, 11.12, 2.68], [5.22, 3.28, 7.66], [0.39, 3.71, 7.94], [6.82, 0.01, 6.7], [2.73, 2.05, 5.58], [7.08, 1.71, 10.7], [10.6, 3.14, 0.14], [3.62, 3.72, 2.19], [10.74, 0.26, 5.84], [7.84, 8.8, 4.21], [0.37, 8.68, 2.34], [9.57, 0.13, 1.78]], "O": [[9.62, 9.85, 5.37], [10.22, 1.82, 8.17], [7.21, 6.5, 4.82], [1.8, 0.08, 6.43], [6.16, 4.04, 3.21], [11.27, 4.83, 10.21], [2.72, 3.28, 7.88], [1.5, 8.23, 6.11], [2.95, 11.37, 10.58], [5.46, 7.5, 8.5], [10.13, 1.46, 3.76], [5.39, 4.67, 9.61], [7.22, 2.19, 8.39], [6.64, 8.78, 1.98], [3.93, 9.28, 6.99], [4.05, 3.98, 5.36], [8.53, 1.66, 6.06], [10.39, 9.11, 8.12], [6.78, 9.03, 6.46], [1.98, 4.49, 0.65], [0.54, 7.2, 9.65], [10.23, 7.41, 3.98], [2.02, 9.28, 9.38], [9.95, 3.77, 2.27], [9.19, 4.23, 7.63], [0.99, 2.32, 10.07], [5.06, 2.71, 0.6], [4.55, 6.74, 5.99], [4.61, 8.71, 11.06], [2.22, 7.96, 3.51], [9.38, 9.3, 1.92], [4.97, 5.88, 0.75], [11.22, 6.46, 1.26], [8.45, 3.88, 10.9], [3.55, 0.67, 3.69], [2.13, 7.7, 0.73], [9.43, 1.04, 10.86], [4.88, 9.33, 3.94], [2.95, 10.32, 1.68], [7.4, 9.64, 10.92], [8.43, 6.42, 1.82], [8.8, 6.83, 7.4], [5.73, 10.54, 8.94], [0.32, 2.7, 5.76], [11.39, 11.18, 9.48], [8.57, 11.12, 8.39], [0.22, 1.05, 1.18], [7.72, 1.47, 1.71], [4.53, 1.77, 9.69], [9.62, 8.19, 10.62], [6.78, 4.17, 6.05], [0.5, 5.07, 3.63], [0.76, 10.79, 3.54], [5.44, 11.44, 0.21], [3.05, 6.11, 10.05], [9.51, 4.54, 4.66], [1.6, 2.46, 3.32], [4.75, 1.14, 6.69], [2.75, 1.6, 0.83], [7.22, 6.76, 10.77], [7.15, 11.44, 4.22], [4.04, 5.79, 3.37], [0.63, 9.94, 0.17], [0.9, 5.78, 6.98]]}}, "density": {"method": "The volume that VASP's r²SCAN+rVV10 gave after the learned potential's quench.", "known_error": "It was 4% from the measured density (root mean square) in 45 oxide glasses and dense films.", "g_per_cm3": 6.94}, "thermal_conductivity": {"method": "Calculated by the harmonic theory of Allen and Feldman, in r²SCAN+rVV10 without spin, by our plane-wave PAW DFT code. That relaxed the cell's atoms again at its volume, to 0.003 eV/Å, and found its force constants by perturbation theory, at 500 eV and Γ. They were interpolated to 4×4×4 wavevectors, with the long-ranged forces of the Born charges. A mode's diffusivity sums its couplings to the others by the heat flux, and we gave that sum's delta function a Gaussian's standard deviation of 0.9 meV, which is four spacings of the lower half of the modes. The modes have Bose–Einstein statistics, and the structure is frozen at every temperature. Anharmonicity, the long free paths of sound waves, any electrons' heat and a film's interfaces are left out.", "known_error": "It usually reads low, and it failed its check on films. For about 55 bulk oxide glasses at room temperature, it gave a median 0.8 of the measured value, and 0.65 to 1.1 for eight in ten. About a quarter of those were measured as diffusivities, which we multiplied by our own heat capacities. For 19 oxide and nitride films the median was 0.8 too, but that range was 0.5 to 1.6, and it predicted the changes between one laboratory's films no better than assuming none. In–Zn and In–Ga–Zn oxides read 0.45 to 0.75, and no oxide of Hf or Zr could be checked. Other temperatures are nearly unchecked, and the cold values can be much lower still, as Si₃N₄'s was at 100 K.", "at_300_k_w_per_m_k": 0.779, "along_x_y_and_z_at_300_k_w_per_m_k": [0.732, 0.777, 0.828], "by_temperature_w_per_m_k": {"100 K": 0.416, "150 K": 0.561, "200 K": 0.663, "250 K": 0.732, "300 K": 0.779, "400 K": 0.836, "500 K": 0.866, "600 K": 0.884}}, "dielectric_response": {"method": "Perturbation theory in r²SCAN+rVV10 by our DFT code, on a shifted 2×2×2 mesh, with the ions' part from the harmonic modes at Γ. One soft mode can dominate that part in a cell.", "known_error": "These weren't themselves checked against measurements. In 356 oxide cells both constants were a median 2% above those of a method in VASP, whose static constant erred by about 25% against measured oxides. That one was 1.6 to 1.8 times too high for five of nine films with much La or Zr, and only 0.4 to 0.6 of the four highest measured constants, those of Nb₂O₅, SrTa₂O₆, LaLuO₃ and a bismuth borate.", "electronic_dielectric_constant": 4.2, "static_dielectric_constant": 24.8, "mean_born_charges_e": {"Al": 2.83, "Hf": 4.86, "La": 4.13, "O": -2.54}}, "notes_on_the_results": {"remarks": ["1 of the 6 melts showed Bragg peaks at first, and ended amorphous only when cooled again, faster."]}, "run_times": ["r²SCAN+rVV10 relaxation, perturbation theory with a field and Allen–Feldman sums in our DFT code (103 atoms): 788 s on 16 vCPUs (AMD EPYC)."]}